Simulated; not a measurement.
{"formula": "AgIn5Se8", "space_group": "P-42m", "property": "point defect", "of": {"defect": "F on Se's site", "site": ["Se", "4n", 0.2754, 0.2754, 0.8836]}, "method": {"name": "r²SCAN+rVV10 supercell at one k-point, searched from several starting structures in PBEsol, corrected for its size, and set against HSE06's band edges", "program": "VASP 6.6.1, with our DFT code for the band edges and the permittivity, and pydefect 0.10.1 for the correction"}, "notes": ["Charges from +1 to −1 were calculated, in a supercell of 56 atoms whose images lie 11.6 Å apart. There, at one mean-value k-point, away from Γ, VASP relaxed twelve defect structures with PBEsol, and then, with r²SCAN+rVV10, the best at each charge that the defect held. A relaxation stops, often at its first step in the second functional, once it is predicted to gain under 4 meV more in the first or 8 meV in the second, and that gain is counted. One that runs out of steps may have up to 50 meV left. The size correction (after Kumagai and Oba) uses a static permittivity of 10.4 to 11.5 by axis. Of two sites it is on the one that is lowest at a charge of +1, by 0.66 eV in PBEsol. Its other charges were started only there, and on another site its levels may differ.", "F₂ is taken as no richer than at 1000 K and 1 bar, and all else is at 0 K.", "Only the nearest neighbours are listed, so longer bonds may be left out.", "The remaining notes are on the crystal's structure and ground state.", "A real form can lie above another if it is made at high pressure or temperature. DFT can also misrank two forms, as r²SCAN puts rutile above anatase, and hcp Co above bcc.", "r²SCAN+rVV10 puts Cu's and Ag's filled d levels too high, so such a compound's gap is typically 0.6 to 1.1 eV too narrow, and can close."], "values": {"host_band_gap_eV": 1.18, "stable_charges": [1, 0], "transition_levels": [{"charges": "+1/0", "above_valence_band_eV": 1.17, "below_conduction_band_eV": 0.02, "kind": "shallow donor"}], "formation_energy_with_fermi_level_at_valence_band_top_eV": {"+1": 0.12, "0": 1.29, "-1": 2.62}, "formation_energy_with_fermi_level_in_mid_gap_eV": 0.71, "growth_for_these_energies": {"favours_the_defect": "most", "chemical_potentials_from_elements_at_0_K_eV": {"F": -3.56, "Se": -0.68}, "in_equilibrium_with": ["elemental Ag", "solid AgIn₃Se₅ (structure by analogy)", "solid In₂Se₃ (structure by analogy)", "solid InF₃ from the Materials Project"]}}, "structure": {"cell": {"a": 5.799, "c": 11.761}, "sites": [["Ag", "1a", 0, 0, 0], ["In", "1b", 0.5, 0.5, 0.5], ["In", "4m", 0, 0.5, 0.2453], ["Se", "4n", 0.225, 0.225, 0.3883], ["Se", "4n", 0.2754, 0.2754, 0.8836]], "relaxed_in": "r²SCAN+rVV10", "starting_structure": "a measured one from the Crystallography Open Database"}, "ground_state": {"method": "r²SCAN+rVV10", "program": "our DFT code", "energy_above_hull_meV_per_atom": 6, "magnetic_order": "none"}, "notes_on_the_results": {"notes": ["Aligned by the mean electrostatic potential, HSE06's valence-band top lies 0.36 eV below r²SCAN+rVV10's, and its conduction-band bottom 0.19 eV above r²SCAN+rVV10's, whose gap is 0.63 eV with the supercell's settings. Unless it is said below, a deep level stays put while those edges move, so its depth changes by that edge's shift.", "The level (+1/0) is shallow: no deeper state of its electron was found by a search that began in PBEsol, and a hydrogen-like model with a calculated band mass of 0.14 free-electron masses binds it by roughly 0.016 eV. No negative state was found to be stable in the gap (though the crossing (+1/−1) lies only 0.07 eV inside the conduction band).", "At a charge of +1, it has 2 In at 2.17 Å, where Se had 2 In at 2.56 Å and 1 Ag at 2.64 Å (of which 1 Ag is now 3.90 Å away), and lies 1.1 Å off the site.", "At a charge of −1 it or the atoms near it can rearrange, but the best such structure that was found misses being stable by 0.15 eV where it comes nearest: it has 1 In at 2.10 Å and 1 Ag at 2.45 Å, where Se had 2 In at 2.56 Å and 1 Ag at 2.64 Å (of which 1 In is now 3.00 Å away), and lies 1.0 Å off the site.", "These energies put the crystal 2 meV per atom above its competing phases of other formulas, which is within the functional's error, so it is taken as level with them, which narrows the chemical potentials' range or fixes them.", "The remaining notes are on the crystal's structure and ground state.", "The crystal lies 6 meV per atom above another structure of this formula, one built by analogy with a form of AgIn₅S₈, in space group F-43m."], "on_the_method": {"known_error": "Twenty donors' levels were 0.15 eV from measured ones on average, but the seven deeper than 0.1 eV were 0.4 off and the worst 1.4; formation energies were 0.5 eV off for Schottky and Frenkel pairs, nearly all in halides, and a like calculation of neutral oxygen vacancies was 0.8 eV off."}}, "run_times": {"this_property": ["Our DFT code, r²SCAN single point, 2 runs (14 atoms): 17 s (32 k-points) and 29 s (100 k-points) on 4 vCPUs (AMD EPYC).", "Our DFT code, r²SCAN single point with band energies (14 atoms, 64 k-points, bands at 59 k-points): 21 s on 16 vCPUs (AMD EPYC).", "Our DFT code, r²SCAN single point with band energies (14 atoms, 64 k-points, bands at 14 k-points): 31 s on 4 vCPUs (AMD EPYC).", "Our DFT code, HSE06 single point with band energies (14 atoms, 75 k-points, bands at 2 k-points): 4.1 min on 16 vCPUs (AMD EPYC).", "Our DFT code, r²SCAN single point with band energies (14 atoms, 75 k-points, bands at 4 k-points): 15 s on 4 vCPUs (AMD EPYC).", "Our DFT code, r²SCAN DFPT Γ-point phonons, permittivity and Born charges with their ground state (14 atoms, 100 k-points, 405-point k-mesh for the density and further k-points of its own for the field's response): 4.1 min on 16 vCPUs (AMD EPYC).", "pydefect, finite-size charge corrections, 14 runs: 2 to 4 s each on 4 vCPUs (AMD EPYC), summing to 43 s.", "Its runs, timed or not, include those on the perfect crystal, and any on an element, but not those behind its hull of competing phases."]}}